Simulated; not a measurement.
{"formula": "TiAu", "space_group": "Pmma", "property": "shifts of the vibrations at Γ with pressure", "method": {"name": "harmonic modes at Γ, from force constants by displacements in r²SCAN, in cells with 2% less and more volume, with the shape and atoms relaxed, in the same magnetic order", "program": "The DFT code, with our own scripts for the modes and their slopes", "known_error": "In our only test on a metal, Sb, the slope was nearly twice the measured one, while in 14 insulators without moments, half of 62 measured slopes, all under 10 cm⁻¹ per GPa, were met within 0.4."}, "notes": ["A Grüneisen parameter is −d ln ν/d ln V, and a slope is that times the frequency over the bulk modulus, both at zero pressure and 0 K.", "In our tests, two codes' Grüneisen parameters differed by up to 0.15 for lines above 170 cm⁻¹, and mostly by up to 0.4 for those from 90 to 150, and none under 90 was compared. For a line near 90 cm⁻¹ that pressure softens fast, they were −5.9 and −4.4.", "The k-points can move a metal's low modes far: in our tests a denser mesh raised one by half in one metal, and made a large imaginary one real in another.", "The values leave out spin–orbit coupling.", "The remaining notes are on the crystal's structure and ground state.", "r²SCAN can give a metal moments that are too large, or that the real one lacks, and can choose the wrong order."], "caution": "Some of these results are doubtful; see the notes after them.", "values": {"highest_mode_slope_cm-1_per_GPa": 2.1, "highest_mode_gruneisen_parameter": 1.5, "least_gruneisen_parameter_of_modes_from_50_cm-1": 0.4, "modes": [{"frequency_cm-1": 72, "symmetry": "B3g", "allowed_in": "Raman", "gruneisen_parameter": 2.1, "slope_cm-1_per_GPa": 1.0, "kinetic_energy_and_motion": "Au 100%"}, {"frequency_cm-1": 83, "symmetry": "B2g", "allowed_in": "Raman", "gruneisen_parameter": 0.4, "slope_cm-1_per_GPa": 0.2, "kinetic_energy_and_motion": "Au 75%, Ti 25%"}, {"frequency_cm-1": 105, "symmetry": "Ag", "allowed_in": "Raman", "gruneisen_parameter": 1.7, "slope_cm-1_per_GPa": 1.2, "kinetic_energy_and_motion": "Au 89%"}, {"frequency_cm-1": 122, "symmetry": "B3g", "allowed_in": "Raman", "gruneisen_parameter": 2.0, "slope_cm-1_per_GPa": 1.7, "kinetic_energy_and_motion": "Ti 100%"}, {"frequency_cm-1": 154, "symmetry": "B2u", "allowed_in": "infrared", "gruneisen_parameter": 2.4, "slope_cm-1_per_GPa": 2.5, "kinetic_energy_and_motion": "Ti 80%, Au 20%"}, {"frequency_cm-1": 176, "symmetry": "B3u", "allowed_in": "infrared", "gruneisen_parameter": 2.54, "slope_cm-1_per_GPa": 3.1, "kinetic_energy_and_motion": "Ti 80%, Au 20%"}, {"frequency_cm-1": 181, "symmetry": "B1u", "allowed_in": "infrared", "gruneisen_parameter": 2.53, "slope_cm-1_per_GPa": 3.2, "kinetic_energy_and_motion": "Ti 80%, Au 20%"}, {"frequency_cm-1": 202, "symmetry": "Ag", "allowed_in": "Raman", "gruneisen_parameter": 2.38, "slope_cm-1_per_GPa": 3.3, "kinetic_energy_and_motion": "Ti 89%"}, {"frequency_cm-1": 203, "symmetry": "B2g", "allowed_in": "Raman", "gruneisen_parameter": 1.5, "slope_cm-1_per_GPa": 2.1, "kinetic_energy_and_motion": "Ti 75%, Au 25%"}], "bulk_modulus_GPa": 145, "percent_change_of_axes_for_1_percent_of_volume": {"a": 0.3, "b": 0.47, "c": 0.24}}, "structure": {"cell": {"a": 4.612, "b": 2.971, "c": 4.921}, "sites": [["Ti", "2e", 0.25, 0, 0.18], ["Au", "2f", 0.25, 0.5, 0.6759]], "relaxed_in": "r²SCAN", "starting_structure": "a calculated one from the Materials Project"}, "ground_state": {"method": "r²SCAN", "program": "dft", "energy_above_hull_meV_per_atom": 0, "magnetic_order": "antiferromagnetic"}, "notes_on_the_results": {"notes": ["If it's really a metal, free electrons largely hide the infrared lines.", "A separate calculation of its harmonic spectrum, by frozen waves, found no imaginary mode at its own wavevectors."]}, "run_times": {"this_property": ["r²SCAN relaxation in a fixed cell, 8 runs (8 atoms, 672 k-points, spin-polarised): from 15 s (1 step) to 25 s (4 steps) on 16 vCPUs (AMD EPYC), summing to 2.7 min.", "r²SCAN finite-difference Γ-point phonons with their ground state, 3 runs (8 atoms, 672 k-points, spin-polarised): 7.5 to 9.0 min each on 16 vCPUs (AMD EPYC), summing to 24 min.", "Together these used 7.2 vCPU-hours."]}}